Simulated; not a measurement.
{"formula": "La(SO4)Cl", "space_group": "P2_1/c", "property": "phonon spectrum", "method": {"name": "harmonic phonons by finite displacements in r²SCAN", "program": "The DFT code for the forces and phonopy 4.13 for the interpolation, with our own scripts for the force constants and sums", "known_error": "In our tests of r²SCAN on insulators without moments, the highest optical frequency at Γ, without any longitudinal shift, was typically 1.3% from the measured one (91 crystals) and the entropy at 298 K 1.2% (62), with nine in ten within about 6 and 4%, but one soft polar mode was 30% too low."}, "notes": ["The force constants are from frozen waves at 8 distinct wavevectors, on a superlattice that is at least 13 Å across.", "The LO–TO splitting is from Born charges and ε∞ found by perturbation theory with r²SCAN.", "The optical frequencies at Γ are without the shift of the longitudinal modes.", "The sums over the modes are given whether or not the crystal survives to each temperature, and leave out anharmonicity and thermal expansion.", "An instability between the calculated wavevectors could be missed, as could a weak one to a uniform strain.", "The Debye temperature is that of a Debye spectrum with the same mean frequency, and can lie far from the usual one, which rests on the sound waves.", "The dispersion's lines are in the reciprocal axes of the conventional cell, and run from Γ up to the wave that doubles the primitive cell. A point with * is interpolated, which is least sure for the lowest branches, and can make a real mode imaginary. At ζ = 0 the longitudinal modes have their shift for that direction.", "Wavevectors q are in the reciprocal axes of the conventional cell.", "The remaining notes are on the crystal's structure and ground state.", "The gap in r²SCAN is typically 20 to 30% too narrow, by our tests."], "values": {"has_imaginary_modes": false, "highest_frequency_cm-1": 1275, "optical_frequencies_at_gamma_cm-1": [49, 56, 78, 80, 82, 87, 97, 105, 111, 114, 120, 121, 121, 121, 124, 127, 137, 138, 140, 144, 150, 156, 162, 164, 167, 172, 185, 187, 187, 188, 189, 193, 197, 200, 202, 205, 207, 212, 212, 220, 220, 227, 231, 232, 247, 415, 418, 434, 444, 446, 452, 474, 486, 580, 582, 587, 593, 594, 595, 613, 616, 637, 641, 643, 651, 979, 980, 981, 990, 1043, 1044, 1056, 1084, 1113, 1118, 1136, 1141, 1166, 1169, 1187, 1203], "highest_longitudinal_frequency_at_gamma_cm-1": 1272, "frequencies_at_zone_boundary_cm-1": {"q = (1/2, 0, 0)": [36, 46, 56, 68, 75, 77, 86, 91, 95, 100, 105, 117, 117, 119, 120, 121, 131, 133, 134, 139, 154, 156, 156, 159, 163, 163, 166, 168, 179, 179, 182, 184, 186, 188, 192, 194, 194, 199, 201, 203, 206, 207, 208, 219, 219, 224, 248, 254, 421, 426, 429, 438, 459, 463, 470, 472, 583, 587, 588, 592, 593, 600, 612, 615, 638, 641, 646, 648, 982, 983, 986, 987, 1040, 1047, 1057, 1075, 1118, 1121, 1138, 1140, 1178, 1182, 1189, 1275], "q = (0, 0, 1/2)": [37, 37, 52, 52, 62, 62, 83, 83, 98, 98, 109, 109, 115, 115, 118, 118, 128, 128, 137, 137, 149, 149, 160, 160, 161, 161, 170, 170, 176, 176, 181, 181, 189, 189, 194, 194, 200, 200, 206, 206, 217, 217, 227, 227, 234, 234, 240, 240, 417, 417, 439, 439, 449, 449, 480, 480, 582, 582, 590, 590, 598, 598, 615, 615, 639, 639, 647, 647, 980, 980, 995, 995, 1050, 1050, 1083, 1083, 1116, 1116, 1146, 1146, 1168, 1168, 1199, 1199], "q = (0, 1/2, 0)": [41, 41, 53, 53, 76, 76, 89, 89, 92, 92, 103, 103, 104, 104, 120, 120, 129, 129, 138, 138, 143, 143, 152, 152, 156, 156, 161, 161, 180, 180, 181, 181, 185, 185, 195, 195, 205, 205, 208, 208, 210, 210, 221, 221, 234, 234, 266, 266, 416, 416, 439, 439, 449, 449, 481, 481, 580, 580, 591, 591, 595, 595, 615, 615, 642, 642, 649, 649, 978, 978, 987, 987, 1045, 1045, 1066, 1066, 1116, 1116, 1150, 1150, 1179, 1179, 1210, 1210], "q = (1/2, 0, 1/2)": [42, 42, 63, 63, 82, 82, 92, 92, 97, 97, 102, 102, 111, 111, 126, 126, 131, 131, 135, 135, 144, 144, 158, 158, 164, 164, 169, 169, 176, 176, 183, 183, 189, 189, 197, 197, 197, 197, 198, 198, 209, 209, 214, 214, 239, 239, 242, 242, 423, 423, 435, 435, 459, 459, 473, 473, 586, 586, 590, 590, 596, 596, 614, 614, 638, 638, 648, 648, 981, 981, 988, 988, 1048, 1048, 1063, 1063, 1119, 1119, 1143, 1143, 1175, 1175, 1227, 1227], "q = (0, 1/2, 1/2)": [55, 55, 62, 62, 72, 72, 74, 74, 86, 86, 98, 98, 108, 108, 119, 119, 138, 138, 139, 139, 154, 154, 156, 156, 162, 162, 174, 174, 178, 178, 185, 185, 185, 185, 190, 190, 203, 203, 208, 208, 212, 212, 217, 217, 236, 236, 239, 239, 417, 417, 438, 438, 450, 450, 480, 480, 582, 582, 590, 590, 596, 596, 614, 614, 642, 642, 648, 648, 980, 980, 990, 990, 1050, 1050, 1063, 1063, 1119, 1119, 1142, 1142, 1181, 1181, 1209, 1209], "q = (1/2, 1/2, 1/2)": [57, 57, 72, 72, 73, 73, 85, 85, 95, 95, 102, 102, 106, 106, 124, 124, 134, 134, 145, 145, 150, 150, 157, 157, 170, 170, 170, 170, 175, 175, 183, 183, 187, 187, 188, 188, 197, 197, 198, 198, 208, 208, 208, 208, 237, 237, 245, 245, 422, 422, 434, 434, 461, 461, 471, 471, 586, 586, 589, 589, 596, 596, 614, 614, 640, 640, 648, 648, 983, 983, 985, 985, 1048, 1048, 1060, 1060, 1117, 1117, 1142, 1142, 1198, 1198, 1209, 1209], "q = (1/2, 1/2, 0)": [59, 59, 63, 63, 77, 77, 87, 87, 93, 93, 106, 106, 108, 108, 126, 126, 137, 137, 140, 140, 155, 155, 162, 162, 168, 168, 175, 175, 177, 177, 180, 180, 185, 185, 190, 190, 196, 196, 198, 198, 205, 205, 215, 215, 222, 222, 249, 249, 423, 423, 433, 433, 461, 461, 472, 472, 584, 584, 591, 591, 595, 595, 614, 614, 639, 639, 648, 648, 982, 982, 987, 987, 1044, 1044, 1064, 1064, 1117, 1117, 1146, 1146, 1171, 1171, 1236, 1236]}, "dispersion_cm-1": {"(ζ, 0, 0)": {"ζ = 0": [0, 0, 0, 49, 56, 78, 82, 84, 87, 97, 105, 113, 114, 120, 121, 121, 121, 124, 127, 137, 138, 140, 144, 150, 156, 162, 164, 167, 172, 185, 187, 187, 187, 189, 195, 200, 202, 205, 207, 208, 212, 220, 220, 227, 231, 232, 246, 283, 415, 418, 434, 444, 446, 452, 474, 486, 582, 582, 587, 593, 594, 599, 613, 616, 637, 643, 645, 651, 979, 980, 984, 990, 1044, 1044, 1056, 1084, 1113, 1117, 1136, 1166, 1169, 1173, 1187, 1272], "ζ = 1/4*": [26, 29, 48, 49, 73, 82, 83, 86, 96, 103, 106, 110, 112, 116, 119, 123, 125, 129, 131, 136, 142, 146, 149, 156, 157, 166, 166, 173, 175, 176, 181, 186, 189, 190, 192, 194, 198, 203, 204, 205, 212, 213, 219, 220, 221, 230, 251, 271, 417, 421, 432, 441, 451, 457, 473, 480, 582, 583, 587, 593, 595, 599, 613, 617, 638, 640, 647, 649, 980, 981, 984, 990, 1042, 1046, 1057, 1080, 1117, 1118, 1136, 1151, 1168, 1185, 1188, 1274], "ζ = 1/2": [36, 46, 56, 68, 75, 77, 86, 91, 95, 100, 105, 117, 117, 119, 120, 121, 131, 133, 134, 139, 154, 156, 156, 159, 163, 163, 166, 168, 179, 179, 182, 184, 186, 188, 192, 194, 194, 199, 201, 203, 206, 207, 208, 219, 219, 224, 248, 254, 421, 426, 429, 438, 459, 463, 470, 472, 583, 587, 588, 592, 593, 600, 612, 615, 638, 641, 646, 648, 982, 983, 986, 987, 1040, 1047, 1057, 1075, 1118, 1121, 1138, 1140, 1178, 1182, 1189, 1275]}, "(0, ζ, 0)": {"ζ = 0": [0, 0, 0, 56, 57, 78, 80, 82, 87, 97, 105, 111, 115, 120, 121, 121, 121, 124, 127, 138, 140, 144, 148, 150, 156, 164, 164, 172, 175, 185, 187, 187, 187, 189, 193, 197, 202, 205, 207, 212, 213, 220, 220, 222, 231, 232, 247, 276, 415, 418, 434, 444, 446, 452, 477, 486, 580, 582, 587, 593, 595, 595, 613, 616, 641, 643, 647, 651, 979, 980, 981, 990, 1043, 1044, 1056, 1084, 1113, 1117, 1141, 1157, 1169, 1187, 1203, 1216], "ζ = 1/4*": [23, 28, 48, 49, 68, 78, 79, 83, 85, 94, 105, 110, 111, 118, 119, 123, 125, 126, 132, 139, 140, 142, 149, 152, 156, 158, 168, 172, 175, 176, 183, 184, 188, 190, 190, 198, 203, 204, 206, 210, 212, 216, 219, 223, 233, 233, 255, 274, 415, 417, 436, 443, 447, 451, 478, 484, 580, 581, 588, 593, 595, 595, 613, 616, 641, 643, 647, 651, 978, 979, 983, 989, 1044, 1045, 1058, 1078, 1114, 1117, 1144, 1155, 1172, 1185, 1205, 1214], "ζ = 1/2": [41, 41, 53, 53, 76, 76, 89, 89, 92, 92, 103, 103, 104, 104, 120, 120, 129, 129, 138, 138, 143, 143, 152, 152, 156, 156, 161, 161, 180, 180, 181, 181, 185, 185, 195, 195, 205, 205, 208, 208, 210, 210, 221, 221, 234, 234, 266, 266, 416, 416, 439, 439, 449, 449, 481, 481, 580, 580, 591, 591, 595, 595, 615, 615, 642, 642, 649, 649, 978, 978, 987, 987, 1045, 1045, 1066, 1066, 1116, 1116, 1150, 1150, 1179, 1179, 1210, 1210]}, "(0, 0, ζ)": {"ζ = 0": [0, 0, 0, 49, 56, 78, 82, 87, 97, 104, 105, 111, 114, 120, 121, 121, 122, 124, 127, 137, 138, 144, 150, 151, 162, 164, 167, 172, 177, 185, 187, 187, 189, 190, 197, 200, 202, 205, 207, 212, 212, 220, 220, 227, 231, 232, 239, 253, 415, 418, 435, 444, 446, 452, 474, 486, 582, 582, 587, 593, 594, 600, 613, 616, 637, 641, 643, 651, 979, 980, 990, 997, 1044, 1056, 1084, 1084, 1113, 1117, 1136, 1155, 1166, 1169, 1187, 1209], "ζ = 1/4*": [24, 26, 43, 48, 57, 71, 75, 90, 99, 105, 106, 110, 113, 115, 121, 122, 123, 128, 136, 138, 141, 143, 154, 155, 164, 165, 168, 171, 174, 178, 184, 186, 189, 189, 196, 198, 201, 204, 207, 207, 216, 216, 226, 227, 230, 233, 238, 249, 415, 417, 436, 442, 447, 451, 475, 484, 581, 582, 588, 591, 596, 599, 613, 616, 638, 640, 644, 650, 979, 980, 992, 997, 1045, 1054, 1083, 1084, 1114, 1117, 1139, 1153, 1167, 1168, 1190, 1206], "ζ = 1/2": [37, 37, 52, 52, 62, 62, 83, 83, 98, 98, 109, 109, 115, 115, 118, 118, 128, 128, 137, 137, 149, 149, 160, 160, 161, 161, 170, 170, 176, 176, 181, 181, 189, 189, 194, 194, 200, 200, 206, 206, 217, 217, 227, 227, 234, 234, 240, 240, 417, 417, 439, 439, 449, 449, 480, 480, 582, 582, 590, 590, 598, 598, 615, 615, 639, 639, 647, 647, 980, 980, 995, 995, 1050, 1050, 1083, 1083, 1116, 1116, 1146, 1146, 1168, 1168, 1199, 1199]}}, "density_of_states": {"bin_width_cm-1": 100, "percent_of_modes": [12, 33, 12, 0, 10, 7, 7, 0, 0, 5, 5, 8, 2]}, "mean_frequency_cm-1": 425, "mean_frequency_by_element_cm-1": {"La": 120, "S": 687, "Cl": 174, "O": 499}, "debye_temperature_of_the_mean_frequency_K": 815, "widest_gap_cm-1": 327, "branch_groups": [{"branches": 48, "range_cm-1": [0, 283], "kinetic_energy_percent": {"O": 42, "Cl": 25, "La": 25}}, {"branches": 6, "range_cm-1": [415, 463], "kinetic_energy_percent": {"O": 99}}, {"branches": 2, "range_cm-1": [470, 486], "kinetic_energy_percent": {"O": 98}}, {"branches": 6, "range_cm-1": [580, 601], "kinetic_energy_percent": {"O": 75, "S": 25}}, {"branches": 2, "range_cm-1": [612, 617], "kinetic_energy_percent": {"O": 77, "S": 23}}, {"branches": 4, "range_cm-1": [637, 651], "kinetic_energy_percent": {"O": 78, "S": 22}}, {"branches": 4, "range_cm-1": [978, 997], "kinetic_energy_percent": {"O": 82, "S": 18}}, {"branches": 4, "range_cm-1": [1040, 1101], "kinetic_energy_percent": {"O": 72, "S": 28}}, {"branches": 2, "range_cm-1": [1113, 1121], "kinetic_energy_percent": {"O": 57, "S": 43}}, {"branches": 6, "range_cm-1": [1135, 1275], "kinetic_energy_percent": {"O": 57, "S": 43}}], "zero_point_energy_meV_per_atom": 79.0, "vibrational_free_energy_meV_per_atom": {"50 K": 79, "100 K": 76, "200 K": 64, "298 K": 45, "600 K": -48, "1000 K": -224}, "vibrational_entropy_J_per_K_mol_atoms": {"50 K": 2.2, "100 K": 7.1, "200 K": 15.7, "298 K": 22.2, "600 K": 36.1, "1000 K": 47.9}, "isochoric_heat_capacity_J_per_K_mol_atoms": {"50 K": 4.4, "100 K": 9.8, "200 K": 14.8, "298 K": 17.7, "600 K": 22.0, "1000 K": 23.7}, "isochoric_specific_heat_at_298_K_J_per_g_K": 0.458, "mean_on_site_force_constant_N_per_m": {"La": 156, "S": 1228, "Cl": 67, "O": 356}, "rms_displacement_along_one_axis_at_298_K_Å": {"La": 0.093, "S": 0.084, "Cl": 0.106, "O": 0.121}, "rms_displacement_along_one_axis_at_0_K_Å": {"La": 0.037, "S": 0.042, "Cl": 0.055, "O": 0.065}, "rms_displacement_by_axis_at_298_K_Å": {"La": {"a": 0.082, "b": 0.083, "c": 0.105}, "S": {"a": 0.077, "b": 0.083, "c": 0.092}, "Cl": {"a": 0.104, "b": 0.109, "c": 0.107}, "O": {"a": 0.11, "b": 0.118, "c": 0.133}}}, "structure": {"cell": {"a": 6.779, "b": 8.196, "c": 8.654, "beta": 114.05}, "sites": [["La", "4e", 0.1185, 0.1939, 0.2284], ["S", "4e", 0.2763, 0.5823, 0.0647], ["Cl", "4e", 0.231, 0.0348, 0.9709], ["O", "4e", 0.1312, 0.6826, 0.1156], ["O", "4e", 0.1763, 0.5854, 0.8739], ["O", "4e", 0.2841, 0.089, 0.6175], ["O", "4e", 0.4921, 0.6529, 0.1274]], "relaxed_in": "r²SCAN", "starting_structure": "a calculated one from the Materials Project"}, "ground_state": {"method": "r²SCAN", "program": "dft", "energy_above_hull_meV_per_atom": 0, "magnetic_order": "none"}, "notes_on_the_results": {"notes": ["The zone's boundary is listed only where a wave doubles the cell. The softest mode there has 55% of its kinetic energy on La, 20% on O and 20% on Cl."]}, "run_times": {"this_property": ["r²SCAN single point (28 atoms, 32 k-points): 28 s on 4 vCPUs (AMD EPYC).", "r²SCAN single point, 190 runs: from 9 s (28 atoms, 32 k-points) to 32 s (56 atoms, 16 k-points) on 16 vCPUs (AMD EPYC), summing to 67 min.", "r²SCAN DFPT permittivity and Born charges with their ground state (28 atoms, 24 k-points, further k-points of its own for the field's response): 26 s on 16 vCPUs (AMD EPYC).", "phonopy, phonon spectrum and thermal properties from given force constants (28 atoms): 18 s on 4 vCPUs (Intel Xeon).", "phonopy, phonon density of states from given force constants (28 atoms): 5 s on 4 vCPUs (Intel Xeon).", "phonopy, phonon dispersion from given force constants (28 atoms): 2 s on 4 vCPUs (Intel Xeon).", "Together these used 18 vCPU-hours."]}}